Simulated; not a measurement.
{"formula": "AgBiS2", "space_group": "C2/c", "property": "Bader charges", "method": {"name": "r²SCAN, with Bader's analysis of the density", "program": "our DFT code", "known_error": "In our tests on over 100 crystals, our DFT code's and VASP's mean charges of an element differed by 0.01 e in the median, and by about 0.3 e at most, in perchlorates, where our DFT code's match a calculation with all the electrons."}, "notes": ["A Bader charge is not an oxidation state: in a salt it's usually smaller, and in an alloy it also counts how the atoms share the space.", "Our own script averages the atoms' charges, and gives any maximum of the density on a bond between two like atoms of a non-metal or metalloid to those atoms.", "The values leave out spin–orbit coupling.", "The remaining notes are on the crystal's structure and ground state.", "r²SCAN puts Cu's and Ag's filled d levels too high, so such a compound's gap is typically 0.6 to 1.1 eV too narrow, and can close.", "With spin–orbit coupling a gap in r²SCAN is usually too narrow, so it needn't be nearer the real one than the gap without."], "values": {"mean_charges_e": {"Ag": 0.45, "Bi": 1.27, "S": -0.86}, "mean_basin_volumes_Å3": {"Ag": 20.6, "Bi": 23.6, "S": 25.1}}, "structure": {"cell": {"a": 13, "b": 4.301, "c": 13.705, "beta": 99.47}, "sites": [["Ag", "4a", 0, 0, 0], ["Ag", "4e", 0, 0.5139, 0.25], ["Bi", "8f", 0.2475, 0.0273, 0.3752], ["S", "8f", 0.108, 0.3628, 0.9227], ["S", "8f", 0.1366, 0.1076, 0.1952]], "relaxed_in": "r²SCAN", "starting_structure": "a calculated one from the Alexandria database"}, "ground_state": {"method": "r²SCAN", "program": "our DFT code", "energy_above_hull_meV_per_atom": 10, "magnetic_order": "none"}, "notes_on_the_results": {"notes": ["The remaining notes are on the crystal's structure and ground state.", "The crystal lies 10 meV per atom above another structure of this formula, one from our own calculations in space group P3_121."]}, "run_times": {"this_property": ["Our DFT code, r²SCAN single point with Bader charges (16 atoms, 108 k-points): 14 s on 16 vCPUs (AMD EPYC)."]}}